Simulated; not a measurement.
{"step": "HCl* + O* → OH* + Cl*", "face": "C54-TiSi₂(131)", "about": "Part of a network of reactions for the thermal atomic layer deposition of TiSi2 on itself. The slab was cut from the crystal at rev-vdW-DF2's lattice (a = 4.805, b = 8.267, c = 8.541 Å), and is 7.5 Å thick, with its lowest 50% of atoms held and Si and Ti outermost. In rev-vdW-DF2 its surface energy is 10% above that of the lowest face that was tried, (111), at chemical potentials midway between those of the film's equilibria with its two neighbouring solids. In rev-vdW-DF2's tests of this slab with Cl, CO and an adatom, a finer k-mesh than the energies' moved an energy of adsorption by up to 0.01 eV (0.8%), a wider cell (where the site was the same) by 0.008 eV (0.5%), and more held layers by 0.01 eV (0.7%), where the percentages are of those energies' mean size. By rev-vdW-DF2's static energies this ending would take up more Si even at the film's Si-poor limit, so a lone fragment here binds to a face that would probably be partly covered. The film is taken to be this form of the crystal, though it may grow in another, or be amorphous.", "method": "Plane-wave PAW DFT in our DFT code. rev-vdW-DF2 made the structures and vibrations, from starts that learned potentials proposed, and r²SCAN+rVV10, optB88-vdW and RPBE are single points on those structures. optB88-vdW is close kin to rev-vdW-DF2, so their agreement shows little, and RPBE has no dispersion, so it binds large fragments too weakly. A star marks what is adsorbed. Each fragment is alone in its cell on a clean face, where a film that grows is crowded and rough. Energies are electronic, with no zero-point energy unless they say so. The slab is Ti24Si48, with its lowest 36 atoms held, in a cell of 1.11 nm² by 25 Å, with a dipole correction. Its k-mesh is 2×2 shifted for structures and 3×3 shifted for energies, which are extrapolated from a Gaussian smearing of 0.2 eV. Each energy had a search for lower electronic states. rev-vdW-DF2's also tested for a magnet, and the other methods have spin only where it found one. Wavenumbers are with the slab held still, so by the reduced mass the stretch of a bond to one of its atoms is too low, by up to about half where that atom is much the lighter. Reactants and products are each at their lowest found, and apart, from runs that aren't among those timed here. Atoms count as bonded within 1.22 times the sum of their covalent radii plus 0.1 Å, and hollows of different stacking aren't told apart.", "search": "The learned potential PET-MAD began 18 scans and 40 guesses with the bonds half made, and refined the lowest, which it also tried at 24 other places. Another learned potential climbed from 32 copies of the lowest tops. DFT tried 1 of the lowest paths, and a lower one may exist. Moves between sites and conformers are taken to be faster than the step. One calculator jumped between all these structures, which is the likely cause of any warning on its trajectory's energy.", "known_errors": ["Against 15 barriers of small molecules on Ru, Rh, Ir and NiAl, derived from measurements (three are those of functionals that match molecular beams, one of them RPBE), the mean absolute error was 0.41 eV (46% of the mean size) in rev-vdW-DF2, 0.50 (55%) in r²SCAN+rVV10, 0.35 (39%) in optB88-vdW and 0.16 (18%) in RPBE. On average rev-vdW-DF2 put the 7 from the gas 0.56 eV (77%) too low, the 5 splittings on the surface 0.29 eV (31%) too low and the 3 recombinations 0.28 eV (22%) too high. In rev-vdW-DF2, 29 differences between them of over 0.2 eV (0.87 on average) were 58% off, and 86% had the right sign. So rev-vdW-DF2 missed our pass mark (0.2 eV and 25%, with differences under 50% off and 85% right in sign). RPBE met it. Trends between faces are barely tested. No measured case had a halogen, a precursor or a large ligand, or was on Mo or a silicide.", "A random 162 steps were searched again on PET-MAD alone, about three times as hard and from another seed. In rev-vdW-DF2 its top was over 0.1 eV lower (about 14% of a typical barrier) in 24, and that much higher in 11. Only 10 of the lower ones were converged saddles that lead to the products, and those were at most 0.5 eV lower.", "As a test of the program alone, VASP made r²SCAN+rVV10 single points on the same structures for 1099 steps of smaller fragments without spin. Its barriers differed from our DFT code's by a mean 0.004 eV (0.6% of their mean size), and by at most 0.03."], "outcome": "The top is a saddle that was converged on DFT's forces, with a negative curvature along its mode. DFT relaxations from its two sides gave the structures before and after it. Those could stop at 0.05 eV/Å, so either may be a shelf and no true minimum.", "rates": {"about": "By transition-state theory, at kT/h over the highest in free energy of the top and the two sides, with no tunnelling, diffusion or count of equivalent paths. Where two fragments meet, a constant is per site, and is to be multiplied by both coverages. The adsorbate's atoms vibrate harmonically on a rigid slab, with imaginary modes and those under 50 cm⁻¹ raised to that, which understates the entropy of what is loosely bound.", "°C": [200, 300, 400], "backward": {"rev-vdW-DF2_zero_point_change_to_the_top_eV": -0.1, "rev-vdW-DF2_prefactor_over_the_top_at_300_°C_per_s": "2.6e+11", "log10_rate_constant_per_s": {"rev-vdW-DF2": [-5.1, -2.3, -0.3], "r²SCAN+rVV10": [-5.0, -2.2, -0.2], "optB88-vdW": [-5.9, -2.9, -0.8], "RPBE": [-7.1, -3.9, -1.7], "range": [2.1, 1.7, 1.5], "range_without_RPBE": [0.9, 0.7, 0.6]}}}, "in_rev-vdW-DF2": {"apart": {"O*": "O to 1 Si and 2 Ti", "Cl*": "Cl to 1 Ti", "OH*": "O to 1 Ti"}, "along_the_path": {"before": {"eV_against_the_top_on_the_structures_mesh": -0.3, "parting_Cl1–H2_Å": 1.31, "forming_H2–O3_Å": 1.85, "bonded": "O to 1 Si and 2 Ti"}, "top": {"eV_against_the_top_on_the_structures_mesh": 0.0, "parting_Cl1–H2_Å": 1.48, "forming_H2–O3_Å": 1.29, "bonded": "O to 1 Si and 2 Ti"}, "after": {"eV_against_the_top_on_the_structures_mesh": -0.37, "parting_Cl1–H2_Å": 2.57, "forming_H2–O3_Å": 0.98, "bonded": "Cl to 1 Si and 1 Ti; O to 1 Si and 2 Ti"}}, "at_the_top": {"bonds_to_the_slab_Å": {"O3–Si(s)": [1.73], "O3–Ti(s)": [2.1, 2.19]}, "own_bonds_Å": {"Cl1–H2": 1.48}, "bader_charge_e": -1.51, "bader_charges_e": {"Cl1": -0.55, "H2": 0.48, "O3": -1.45}, "work_function_eV": {"clean": 4.38, "with_it": 4.67}, "d_band_centre_of_the_bonded_atoms_when_clean_eV": 1.09, "largest_move_of_a_slab_atom_Å": 0.25, "wavenumbers_cm-1": "363i 41 118 229 335 395 724 922 1096", "structure_Å": "Cl1 0.00 0.00 2.46; H2 0.15 1.34 1.85; O3 0.17 2.24 0.93; Ti(s) -0.30 0.61 -0.46; Ti(s) -1.17 3.51 -0.07; Si(s) 1.48 2.56 -0.15"}}, "notes": ["HCl* has no energy, as it relaxed to Cl* + H*."], "run_times": ["a search for a fragment's poses with the learned potential PET-MAD (74 atoms): 182 s on 16 vCPUs (AMD EPYC).", "a search for a step's saddles with the learned potential PET-MAD (75 atoms): 1,050 s on 16 vCPUs (Intel Xeon).", "rev-vdW-DF2 search for a saddle and its ends in our DFT code, with the learned potential PET-MAD choosing the steps, 2 runs (75 atoms): 102 to 467 s each on 16 vCPUs (AMD EPYC).", "rev-vdW-DF2 relaxation of a slab in our DFT code (72 atoms): 31 s on 16 vCPUs (AMD EPYC).", "rev-vdW-DF2 single point on a slab in our DFT code, with a search for lower electronic states, 3 runs (72 to 75 atoms): 14 to 344 s each on 16 vCPUs (AMD EPYC).", "r²SCAN+rVV10 single point on a slab in our DFT code, with a search for lower electronic states, 2 runs (72 to 75 atoms): 104 to 206 s each on 16 vCPUs (AMD EPYC, Intel Xeon).", "optB88-vdW single point on a slab in our DFT code, with a search for lower electronic states, 2 runs (72 to 75 atoms): 31 to 37 s each on 16 vCPUs (AMD EPYC).", "RPBE single point on a slab in our DFT code, with a search for lower electronic states, 2 runs (72 to 75 atoms): 40 to 51 s each on 16 vCPUs (Intel Xeon).", "searches for saddles and their ends with a learned potential, and not DFT (75 atoms): 26 s on one shared H100.", "rev-vdW-DF2 force constants of an adsorbate by finite differences in our DFT code (75 atoms): 256 s on 16 vCPUs (Intel Xeon)."]}